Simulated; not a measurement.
{"case": "Al in place of Si at the interface of ScSi(010) on Si(001)", "method": "The results below are calculated by density functional theory, and not measured. Each follows the name of its functional. The learned potential PET-MAD relaxed 200 starting structures. From its lowest and displacements of the best, r²SCAN in our DFT code (PAW, 500 eV, Gaussian smearing of 0.1 eV) relaxed 19 to 0.02 eV/Å on a shifted 3×3 k-mesh, and gave the listed sites' values on 6×6. The slab has a dipole correction. Its two ends are held, at the distance that PET-MAD's relaxation or else the clean cell gave, unless r²SCAN's stress across it was over 0.3 GPa and so reset that. HSE06, also in our DFT code, ran on the whole cell at r²SCAN's structures. Its value is its difference from r²SCAN on 4×4, added to r²SCAN's. Taking that on 3×3 instead moves the energies and shifts that are given by up to 0.06 eV. For 3 of HSE06's sites our DFT code warned that a state with a gap or unpaired electrons might lie lower, which wasn't pursued. Band edges are the bulk crystal's in the same functional, placed in the cell by the potential at its atoms. For the lower density, only each region's lowest site, and any undistorted rival of a distorted one, were relaxed again by r²SCAN in a wider cell, with spin where they had it and values on 2×2. The meshes leave a change of under about 0.03 eV between the densities unresolved. A site has spin only where a moment is given. Nothing has spin–orbit coupling.", "check_against_measurements": "This method failed its check against measurements: r²SCAN missed 14 segregation and partition energies at silicides and germanides by 0.46 eV (root mean square), against 0.28 eV for guessing zero, though nearly all of those rest on one study each and about half weren't at equilibrium. Its shifts at the lowest site missed 22 measured changes in the effective barrier, mostly at unknown densities of dopant, by 0.26 eV, against 0.29 eV for guessing no change, and had the right sign for only 11 of the 15 that were 0.1 eV or more. No measurement tested the segregation energy from the semiconductor's interior, which site is lowest, the barriers themselves, or any value in HSE06 or at the lower density.", "numerical_checks": "In 24 cases at contacts, r²SCAN single points in VASP came within 0.08 eV of our DFT code's for one segregation energy each and any shift, and a finer k-mesh moved those by up to 0.04 eV. A longer search found no lower site for that energy but for a form of Se in Si that only a dense sheet can take. A slab thinner by a fifth moved four dopants' energies at one contact by up to 0.07 eV from the semiconductor's interior and 0.13 eV from the metal's.", "limits": "This is one ordered interface at 0 K, with one dopant atom in each cell. It has no steps, dislocations, vacancies, clusters or second phases, which can dominate a real sample, and nothing tests whether so much of the dopant would dissolve.", "interface": "Calculated figures here are r²SCAN's, unless another method is named. ScSi (CrB type, space group Cmcm, with a = 3.99, b = 9.89 and c = 3.66 Å before straining) is laid with its (010) face on Si(001), and its [1 0 0] direction along the semiconductor's [1 1 0]. The semiconductor has r²SCAN's own lattice, and the contact is strained to fit it, by −3.5% along that direction and +5.1% across it. That leaves it under a mean tension of 1.7 GPa, which a relaxed film lacks. That stress lowers a dopant's energy inside the contact by about 0.05 eV for each 5 Å³ that it adds, and does the opposite for one that shrinks the crystal. This orientation was picked because it fits a small cell, and needn't be the one in which a real film grows. The Si ends in a plane of 4 Si. The next plane has 4 Sc, and the one over it 4 Sc. The bonds from the semiconductor to the contact, up to 1.2 times the sum of the covalent radii, are 28 Si–Sc of 2.73 to 2.82 Å. The slab has 29 Å of the semiconductor under 15 Å of the contact. The contact's far face is held on the strained crystal's sites, and is bare. Hydrogen closes every bond of the semiconductor's far face. In r²SCAN the Fermi level lies in or close to the conduction band, so carriers bend the bands, by 0.09 eV between a depth of 8 Å and where the barrier is read. The learned potential PET-MAD searched over where each crystal ends and how the two lie, with single atoms of Sc and Si added or removed, and r²SCAN relaxed 6 of its lowest structures. The lowest of those was taken. Short anneals with that potential then found no lower arrangement of the same atoms. The search may have missed a lower structure, and kept only abrupt ones, so any mixing or further reaction of the two crystals is left out. The structure wasn't compared with a measured one.", "definitions": "The segregation energy is that of the cell with Al on the lowest site found at the interface, less that with it on the lowest found in one side's interior, both in place of Si. It is negative where the dopant prefers the interface, which reaches from about 3.8 Å under the boundary to 3.8 Å over it. The boundary is the height at which Si, below, meets ScSi. The energies in sites count from that lowest site at the interface. Every cell is neutral and has one dopant, so in an interior too the dopants form a sheet. Its carriers can pass to the other side, 1 to 2 nm away, so that reference isn't a bulk crystal's at a set Fermi level. The shift is the doped cell's barrier for electrons less the clean cell's, from the electrostatic potential at the deep atoms of each side, so that it includes any band bending in the first 1 to 2 nm. The barrier for holes changes by as much the other way. A barrier lies between the Fermi level and a band edge of bulk Si, and is negative where the Fermi level is in that band. Al was also tried in place of Sc or as an interstitial, with DFT only where the potential put that near the lowest. Sites that replace different atoms are compared at the chemical potentials that the crystals Si and ScSi set.", "warnings": ["Some of these results are doubtful; see the notes after them."], "dopant_density_in_1e14_per_cm2": 1.69, "segregation_energy_eV": {"from the interior of Si": {"r2SCAN": -1.08, "HSE06": -1.29}, "from the interior of ScSi": {"r2SCAN": -0.95, "HSE06": -0.98}}, "electron_barrier_shift_eV": {"r2SCAN": 0.06, "HSE06": 0.11}, "lowest_site_at_the_interface": {"relaxed_in": "r2SCAN", "place": "the second atomic layer of Si", "sort": "in place of Si", "height_over_the_boundary_A": -1.8, "neighbours": "4 Si at 2.39 to 2.52 Å and 2 Sc at 2.85 Å", "replaces_atom": 86}, "partition_energy_eV": {"inside ScSi less inside Si": {"r2SCAN": -0.13, "HSE06": -0.3}}, "barriers_eV": {"r2SCAN": {"clean": {"for electrons": -0.04, "for holes": 0.82}, "doped": {"for electrons": 0.02, "for holes": 0.76}}, "HSE06": {"clean": {"for electrons": -0.01, "for holes": 1.16}, "doped": {"for electrons": 0.1, "for holes": 1.05}}}, "at_a_lower_density_in_r2SCAN": {"dopant_density_in_1e14_per_cm2": 0.42, "segregation_energy_eV": {"from the interior of Si": -0.68, "from the interior of ScSi": -0.95}, "electron_barrier_shift_eV": 0.0, "neighbours_at_the_interface": "4 Si at 2.40 to 2.52 Å and 2 Sc at 2.85 Å"}, "sites": [{"relaxed_in": "r2SCAN", "place": "the interior of Si", "sort": "in place of Si", "height_over_the_boundary_A": -15.3, "neighbours": "4 Si at 2.41 to 2.42 Å", "replaces_atom": 43, "counts_as_the_interface": false, "energy_eV": {"r2SCAN": 1.08, "HSE06": 1.29}, "raises_the_upper_ends_levels_against_the_lowers_by_eV": {"r2SCAN": -0.86}}, {"relaxed_in": "r2SCAN", "place": "the seventh atomic layer of Si", "sort": "in place of Si", "height_over_the_boundary_A": -8.5, "neighbours": "4 Si at 2.41 Å", "replaces_atom": 48, "counts_as_the_interface": false, "energy_eV": {"r2SCAN": 0.8}, "raises_the_upper_ends_levels_against_the_lowers_by_eV": {"r2SCAN": -0.84}}, {"relaxed_in": "r2SCAN", "place": "the third atomic layer of Si", "sort": "in place of Si", "height_over_the_boundary_A": -3.1, "neighbours": "4 Si at 2.39 to 2.42 Å and 1 Sc at 3.36 Å", "replaces_atom": 85, "counts_as_the_interface": true, "energy_eV": {"r2SCAN": 0.03, "HSE06": 0.05}, "electron_barrier_shift_eV": {"r2SCAN": 0.25, "HSE06": 0.32}}, {"relaxed_in": "r2SCAN", "place": "the second atomic layer of Si", "sort": "in place of Si", "height_over_the_boundary_A": -1.8, "neighbours": "4 Si at 2.39 to 2.52 Å and 2 Sc at 2.85 Å", "replaces_atom": 86, "counts_as_the_interface": true, "energy_eV": {"r2SCAN": 0.0, "HSE06": 0.0}, "electron_barrier_shift_eV": {"r2SCAN": 0.06, "HSE06": 0.11}}, {"relaxed_in": "r2SCAN", "place": "the first atomic layer of Si", "sort": "in place of Si", "height_over_the_boundary_A": -0.3, "neighbours": "2 Si at 2.48 to 2.49 Å and 5 Sc at 2.81 to 2.83 Å", "replaces_atom": 87, "counts_as_the_interface": true, "energy_eV": {"r2SCAN": 0.84}, "electron_barrier_shift_eV": {"r2SCAN": 0.01}}, {"relaxed_in": "r2SCAN", "place": "the third atomic layer of ScSi", "sort": "in place of Si", "height_over_the_boundary_A": 3.0, "neighbours": "2 Si at 2.50 to 2.51 Å and 7 Sc at 2.81 to 2.96 Å", "replaces_atom": 90, "counts_as_the_interface": true, "energy_eV": {"r2SCAN": 0.91}, "electron_barrier_shift_eV": {"r2SCAN": 0.0}}, {"relaxed_in": "r2SCAN", "place": "the interior of ScSi", "sort": "in place of Si", "height_over_the_boundary_A": 9.6, "neighbours": "2 Si at 2.50 Å and 7 Sc at 2.83 to 2.95 Å", "replaces_atom": 122, "counts_as_the_interface": false, "energy_eV": {"r2SCAN": 0.95, "HSE06": 0.98}}], "change_in_an_electrons_potential_energy": {"about": "In r²SCAN, with the dopant on that lowest site: the median over the other atoms in slices of 4 Å, against the deep atoms of Si.", "height_over_the_boundary_A": [-29, -26, -22, -18, -14, -10, -6, -2, 2, 6, 10, 14], "eV": [0.0, 0.0, 0.0, 0.0, 0.01, 0.02, 0.06, 0.0, -0.06, -0.05, -0.06, -0.06]}, "structures": {"about": "Cartesian positions in Å, both relaxed in r²SCAN. The doped one has the lowest site at the interface, and began from PET-MAD's relaxed structure. Atoms count from 1.", "cell": [[7.6993, 0.0, 0.0], [0.0, 7.6993, 0.0], [0.0, 0.0, 58.3135]], "boundary_z": 36.73, "held_atoms": [1, 2, 9, 10, 17, 18, 25, 26, 33, 34, 35, 36, 37, 38, 39, 40, 123, 124, 131, 132, 139, 140, 147, 148], "clean": ["Si 1.607 5.764 7.814", "Si 1.955 7.689 9.099", "Si 3.876 3.839 10.459", "Si 3.839 5.764 11.820", "Si 5.763 1.915 13.182", "Si 5.765 3.840 14.543", "Si 7.690 7.690 15.905", "Si 7.689 1.916 17.267", "Si 1.607 1.914 7.814", "Si 1.955 3.839 9.099", "Si 3.876 7.689 10.460", "Si 3.839 1.915 11.820", "Si 5.763 5.765 13.181", "Si 5.765 7.689 14.543", "Si 7.690 3.840 15.905", "Si 7.689 5.765 17.268", "Si 5.457 5.764 7.813", "Si 5.805 7.689 9.099", "Si 0.026 3.840 10.459", "Si 7.688 5.764 11.820", "Si 1.914 1.915 13.182", "Si 1.916 3.840 14.543", "Si 3.840 7.690 15.905", "Si 3.840 1.916 17.267", "Si 5.457 1.914 7.814", "Si 5.805 3.839 9.099", "Si 0.026 7.689 10.460", "Si 7.688 1.915 11.820", "Si 1.914 5.765 13.182", "Si 1.916 7.690 14.543", "Si 3.840 3.841 15.905", "Si 3.840 5.765 17.267", "H 0.133 5.764 7.613", "H 2.172 5.764 6.440", "H 2.174 1.914 6.441", "H 0.134 1.914 7.611", "H 3.983 5.764 7.611", "H 6.024 5.764 6.440", "H 3.983 1.914 7.613", "H 6.022 1.914 6.440", "Si 1.915 5.766 18.630", "Si 1.915 7.691 19.992", "Si 3.839 3.841 21.354", "Si 3.840 5.766 22.716", "Si 5.764 1.917 24.078", "Si 5.765 3.842 25.441", "Si 7.690 7.691 26.803", "Si 7.690 1.917 28.165", "Si 1.915 5.766 29.527", "Si 1.915 7.691 30.888", "Si 3.840 3.840 32.250", "Si 1.915 1.916 18.630", "Si 1.915 3.841 19.992", "Si 3.839 7.691 21.354", "Si 3.840 1.917 22.716", "Si 5.764 5.766 24.078", "Si 5.765 7.691 25.441", "Si 7.690 3.841 26.803", "Si 7.690 5.766 28.165", "Si 1.915 1.916 29.527", "Si 1.915 3.841 30.888", "Si 3.840 7.690 32.250", "Si 5.764 5.766 18.630", "Si 5.764 7.691 19.992", "Si 7.689 3.841 21.354", "Si 7.689 5.766 22.716", "Si 1.915 1.917 24.078", "Si 1.915 3.842 25.441", "Si 3.840 7.691 26.803", "Si 3.840 1.917 28.165", "Si 5.765 5.766 29.527", "Si 5.765 7.691 30.888", "Si 7.690 3.841 32.250", "Si 5.764 1.916 18.630", "Si 5.764 3.841 19.992", "Si 7.689 7.691 21.354", "Si 7.689 1.917 22.716", "Si 1.915 5.766 24.078", "Si 1.915 7.691 25.441", "Si 3.840 3.841 26.803", "Si 3.840 5.766 28.165", "Si 5.765 1.916 29.527", "Si 5.765 3.841 30.888", "Si 7.690 7.690 32.250", "Si 3.840 5.765 33.601", "Si 5.765 1.916 34.951", "Si 5.765 3.841 36.452", "Sc 3.840 1.916 37.020", "Sc 5.765 3.842 39.175", "Si 3.840 1.917 39.767", "Sc 3.840 7.691 41.947", "Si 5.765 1.917 41.341", "Si 3.840 1.916 33.601", "Si 5.765 5.765 34.951", "Si 5.764 7.690 36.452", "Sc 3.840 5.765 37.020", "Sc 5.765 7.691 39.175", "Si 3.840 5.766 39.767", "Sc 3.840 3.842 41.946", "Si 5.765 5.767 41.341", "Si 7.690 5.765 33.601", "Si 1.915 1.916 34.951", "Si 1.915 3.841 36.452", "Sc 7.690 1.915 37.020", "Sc 1.915 3.842 39.175", "Si 7.690 1.917 39.767", "Sc 7.690 7.692 41.947", "Si 1.915 1.917 41.341", "Si 7.690 1.916 33.601", "Si 1.915 5.765 34.951", "Si 1.916 7.690 36.452", "Sc 7.690 5.766 37.020", "Sc 1.916 7.691 39.175", "Si 7.690 5.767 39.767", "Sc 7.690 3.842 41.946", "Si 1.915 5.767 41.341", "Sc 1.915 5.769 44.113", "Si 7.690 3.844 44.716", "Sc 7.689 1.919 46.881", "Sc 1.914 3.844 49.073", "Si 7.689 1.919 49.648", "Si 1.915 3.844 46.290", "Sc 7.689 7.694 51.813", "Si 1.914 1.920 51.221", "Sc 1.915 1.919 44.113", "Si 7.690 7.693 44.716", "Sc 7.689 5.769 46.881", "Sc 1.915 7.694 49.073", "Si 7.689 5.769 49.648", "Si 1.915 7.694 46.290", "Sc 7.689 3.845 51.813", "Si 1.914 5.769 51.221", "Sc 5.765 5.769 44.113", "Si 3.840 3.844 44.716", "Sc 3.840 1.919 46.881", "Sc 5.764 3.844 49.073", "Si 3.839 1.920 49.648", "Si 5.765 3.844 46.290", "Sc 3.839 7.694 51.813", "Si 5.764 1.920 51.221", "Sc 5.765 1.919 44.113", "Si 3.840 7.693 44.716", "Sc 3.840 5.769 46.881", "Sc 5.764 7.694 49.073", "Si 3.839 5.769 49.648", "Si 5.765 7.693 46.290", "Sc 3.839 3.845 51.813", "Si 5.764 5.769 51.221"], "doped": ["Si 1.607 5.764 7.755", "Si 1.955 7.689 9.040", "Si 3.876 3.840 10.400", "Si 3.839 5.764 11.762", "Si 5.764 1.915 13.124", "Si 5.766 3.840 14.487", "Si 7.690 7.690 15.850", "Si 7.690 1.916 17.213", "Si 1.607 1.914 7.754", "Si 1.955 3.839 9.040", "Si 3.876 7.689 10.401", "Si 3.839 1.915 11.762", "Si 5.764 5.765 13.124", "Si 5.766 7.690 14.487", "Si 7.690 3.840 15.850", "Si 7.690 5.765 17.212", "Si 5.457 5.764 7.754", "Si 5.805 7.689 9.040", "Si 0.026 3.840 10.401", "Si 7.688 5.764 11.762", "Si 1.914 1.915 13.124", "Si 1.916 3.840 14.487", "Si 3.841 7.690 15.850", "Si 3.841 1.916 17.213", "Si 5.457 1.914 7.754", "Si 5.805 3.839 9.039", "Si 0.026 7.689 10.401", "Si 7.688 1.915 11.762", "Si 1.914 5.765 13.124", "Si 1.916 7.690 14.487", "Si 3.841 3.840 15.850", "Si 3.841 5.765 17.212", "H 0.133 5.764 7.554", "H 2.172 5.764 6.381", "H 2.174 1.914 6.381", "H 0.134 1.914 7.552", "H 3.983 5.764 7.551", "H 6.024 5.764 6.381", "H 3.983 1.914 7.554", "H 6.022 1.914 6.381", "Si 1.916 5.766 18.574", "Si 1.916 7.690 19.937", "Si 3.840 3.842 21.301", "Si 3.840 5.766 22.666", "Si 5.765 1.917 24.019", "Si 5.765 3.837 25.385", "Si 7.685 7.695 26.752", "Si 7.688 1.916 28.123", "Si 1.915 5.765 29.442", "Si 1.915 7.664 30.821", "Si 3.821 3.846 32.203", "Si 1.916 1.916 18.575", "Si 1.916 3.842 19.937", "Si 3.839 7.690 21.301", "Si 3.838 1.917 22.662", "Si 5.765 5.766 24.028", "Si 5.765 7.696 25.385", "Si 7.685 3.837 26.752", "Si 7.679 5.766 28.106", "Si 1.915 1.915 29.487", "Si 1.915 3.866 30.821", "Si 3.821 7.685 32.203", "Si 5.766 5.766 18.576", "Si 5.765 7.690 19.939", "Si 7.691 3.842 21.301", "Si 7.691 5.766 22.666", "Si 1.916 1.917 24.029", "Si 1.916 3.841 25.394", "Si 3.845 7.695 26.753", "Si 3.841 1.917 28.123", "Si 5.766 5.765 29.489", "Si 5.765 7.690 30.858", "Si 7.708 3.846 32.204", "Si 5.766 1.916 18.576", "Si 5.766 3.841 19.939", "Si 7.691 7.690 21.301", "Si 7.692 1.917 22.662", "Si 1.916 5.766 24.031", "Si 1.916 7.692 25.394", "Si 3.845 3.837 26.753", "Si 3.852 5.766 28.107", "Si 5.765 1.915 29.492", "Si 5.765 3.841 30.858", "Si 7.708 7.685 32.203", "Si 3.845 5.766 33.572", "Al 5.765 1.917 34.857", "Si 5.764 3.860 36.468", "Sc 3.852 1.916 36.971", "Sc 5.764 3.854 39.194", "Si 3.843 1.917 39.745", "Sc 3.837 7.692 41.941", "Si 5.764 1.917 41.339", "Si 3.782 1.916 33.532", "Si 5.765 5.765 34.954", "Si 5.764 7.671 36.468", "Sc 3.841 5.766 37.019", "Sc 5.764 7.678 39.194", "Si 3.839 5.766 39.764", "Sc 3.838 3.841 41.942", "Si 5.764 5.767 41.354", "Si 7.685 5.766 33.572", "Si 1.916 1.915 34.912", "Si 1.915 3.840 36.425", "Sc 7.678 1.916 36.971", "Sc 1.914 3.842 39.162", "Si 7.685 1.917 39.745", "Sc 7.690 7.692 41.941", "Si 1.914 1.917 41.322", "Si 7.749 1.916 33.533", "Si 1.915 5.765 34.924", "Si 1.915 7.691 36.425", "Sc 7.689 5.766 37.018", "Sc 1.914 7.691 39.162", "Si 7.689 5.766 39.764", "Sc 7.690 3.841 41.942", "Si 1.914 5.767 41.333", "Sc 1.915 5.767 44.108", "Si 7.689 3.842 44.713", "Sc 7.689 1.918 46.880", "Sc 1.914 3.844 49.073", "Si 7.689 1.919 49.648", "Si 1.915 3.842 46.288", "Sc 7.689 7.694 51.814", "Si 1.914 1.920 51.221", "Sc 1.915 1.918 44.105", "Si 7.689 7.692 44.713", "Sc 7.690 5.768 46.879", "Sc 1.914 7.694 49.073", "Si 7.689 5.769 49.648", "Si 1.915 7.693 46.288", "Sc 7.689 3.845 51.814", "Si 1.914 5.769 51.221", "Sc 5.764 5.767 44.117", "Si 3.840 3.842 44.713", "Sc 3.839 1.918 46.880", "Sc 5.764 3.844 49.074", "Si 3.839 1.919 49.648", "Si 5.764 3.842 46.290", "Sc 3.839 7.694 51.814", "Si 5.764 1.920 51.221", "Sc 5.764 1.918 44.111", "Si 3.840 7.692 44.713", "Sc 3.839 5.768 46.879", "Sc 5.764 7.694 49.074", "Si 3.839 5.769 49.648", "Si 5.764 7.693 46.290", "Sc 3.839 3.845 51.814", "Si 5.764 5.769 51.221"]}, "notes_on_the_results": {"warnings": ["In r²SCAN a site in the third atomic layer of Si is only 0.03 eV over the interface's lowest and gives a shift of +0.25 eV, so the shift hangs on which is taken.", "In r²SCAN the Fermi level of the clean and doped cells lies at or past a band edge of Si. Carriers then limit the shift, which depends on the method's gap and the slab's thickness.", "In HSE06 the Fermi level of the clean cell lies at or past a band edge of Si. Carriers then limit the shift, which depends on the method's gap and the slab's thickness.", "In r²SCAN a site about halfway to the interior of Si differs from the like site there by −0.28 eV, so that reference depends on its depth or its neighbours.", "In r²SCAN the segregation energy from Si changes by +0.40 eV at the lower density, so the main value isn't a lone dopant's."]}, "run_times": ["r²SCAN relaxation in our DFT code, 21 runs (148 atoms): 125 to 349 s each on 16 vCPUs (AMD EPYC).", "search of the dopant's sites with the learned potential PET-MAD (148 atoms): 336 s on 16 vCPUs (Intel Xeon).", "r²SCAN single point in our DFT code, 22 runs (2 to 148 atoms): 3 to 663 s each on 16 vCPUs (AMD EPYC).", "run in our DFT code that needed a larger machine (148 atoms): 462 s on 16 vCPUs (AMD EPYC).", "r²SCAN single point in our DFT code, 2 runs (148 to 592 atoms): 238 to 892 s each on 32 vCPUs (AMD EPYC).", "HSE06 single point in our DFT code, 8 runs (148 atoms): 257 to 540 s each on 32 vCPUs (AMD EPYC, Intel Xeon).", "run in our DFT code that needed a larger machine, 5 runs (148 to 592 atoms): 276 to 829 s each on 32 vCPUs (AMD EPYC).", "run in our DFT code that needed a larger machine, 4 runs (148 to 592 atoms): 438 to 1,131 s each on 60 vCPUs (AMD EPYC, Intel Xeon).", "HSE06 single point in our DFT code, 2 runs (148 atoms): 286 to 524 s each on 60 vCPUs (Intel Xeon).", "r²SCAN relaxation in our DFT code, 4 runs (592 atoms): 530 to 1,729 s each on 60 vCPUs (Intel Xeon).", "r²SCAN single point in our DFT code, 3 runs (592 atoms): 481 to 695 s each on 60 vCPUs (Intel Xeon).", "r²SCAN band edges of a bulk crystal in our DFT code, 2 runs (2 atoms): 5 s each on 16 vCPUs (AMD EPYC).", "HSE06 band edges of a bulk crystal in our DFT code (2 atoms): 7 s on 16 vCPUs (AMD EPYC)."]}